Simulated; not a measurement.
{"title": "CH₃F breaking the Si–O back bond of (*O)₂SiF₂, on α-quartz SiO₂(0001) with 9.7 geminal silanols per nm²", "sort": "cleavage of a back bond", "process": "chemical etching, by neutral molecules or atoms in a vacuum, with no ions, light or solvent", "equation": "(*O)₂SiF₂ + CH₃F(g) → (*O)SiF₃ + *OCH₃", "notation": "A star marks an atom that is bound to the rest of the solid, a dot a dangling bond, and (g) one molecule or atom in the gas.", "surface": "α-quartz SiO₂(0001) with 9.7 geminal silanols per nm². On the reacting Si atom, F and F took the place of OH and OH.", "molecules": ["CH₃F, fluoromethane"], "series": [{"series": "A molecule breaks one of a surface atom's bonds (the proton's relay: none; the surface: α-quartz SiO₂(0001) with 9.7 geminal silanols per nm²; the site: 1; the bond: to *O (a back bond); the atom's end groups: F₂; the atom's bonds to the solid: 2)", "what_changes": "the etchant", "here": "CH₃F"}, {"series": "A molecule breaks one of a surface atom's bonds (the etchant: CH₃F; the proton's relay: none; the atom's end groups: F₂; the atom's bonds to the solid: 2; the kind of bond: one to the solid)", "what_changes": "the surface and its site", "here": "α-quartz SiO₂(0001) with 9.7 geminal silanols per nm²; site 1; (*O)₂SiF₂; bond to *O (a back bond)"}, {"series": "A molecule breaks one of a surface atom's bonds (the etchant: CH₃F; the proton's relay: none; the surface: α-quartz SiO₂(0001) with 9.7 geminal silanols per nm²; the site: 1; the atom's end groups at first: F₂; the kind of bond: one to the solid; the earlier steps' gas: HF)", "what_changes": "the number of earlier steps on that atom", "here": "0, (*O)₂SiF₂, bond to *O (a back bond)"}], "method": {"slab": "The slab was cut from the bulk crystal, with five planes of Si. Its lowest layers are held at the bulk's places, and their cut bonds are capped with OH. Its top was annealed with the learned potential PET-MAD-S 1.6, and r²SCAN+rVV10 then chose among several forms. For this record DFT relaxed all but the 56 held atoms of the slab's 145 (Si₃₅H₂₆O₈₂F₂), in a periodic cell of 12.88 by 12.88 Å at 120° (1.44 nm²) that is 25 Å high. The cell's sides and the held atoms' places were set beforehand, with our DFT code, another plane-wave PAW code.", "dft": "Plane-wave PAW DFT in VASP 6.6.1, with a cutoff of 500 eV, the Γ point alone, Gaussian smearing of 0.01 eV and a dipole correction. Each gas is one molecule in a box, at the same cutoff. The PAW datasets are VASP's C_GW_new, F_GW_new, H_GW, O_GW_new and Si, whose projectors are applied in real space on slabs. Structures were converged on r²SCAN+rVV10's own forces, to 0.03 eV/Å unless a doubt says otherwise, by our optimiser, in which a learned potential only chooses the next point. Each energy is then a single point from a fresh start, with its total moment held at a whole number. Where a closed shell on a slab had orbitals that polarise easily, or a narrow gap, a start with opposed moments was tried too, and a triplet if that won, if the gap was narrow or, in r²SCAN+rVV10, if one atom had filled and empty levels close together. A molecule with a small gap was tried at other total moments. Other methods began from r²SCAN+rVV10's moments, and on a slab kept an open shell's total. The lowest state is given, and that search can miss a lower one. The values in HSE06-D3(BJ), rev-vdW-DF2 and RPBE are such single points on r²SCAN+rVV10's structures, and not those methods' own minima or saddles. RPBE has no dispersion term, so can put a state that dispersion binds, as it does a large adsorbed molecule, far too high. Short launches in RPBE start each run, seed its spins, and print the charges of r²SCAN+rVV10's orbitals, which they then hold still. Their energies and forces, of which VASP can warn, aren't used. HSE06's exact exchange is on VASP's coarser grid (PRECFOCK = Fast), which by an estimate puts about 1% of such cases off by 0.02 to 0.05 eV, or over 10% of a small value.", "search": "Paths were searched with the potential PET-MAD (PET-MAD-S 1.6, learned from r²SCAN without spin), with D3(BJ) added. From 2 choices of reacting atoms it relaxed 179 poses with the bonds half made, tried to climb from 28 of them to saddles, and drove the bonds from 16 other starts, and found 3 paths, repeats included. 2 of the lowest paths were then tried in DFT. The record gives one that runs downhill from the gas if there is one, and otherwise the lowest, preferring those without side reactions. Each saddle has a negative curvature in DFT, and was followed down on both sides. A lower path, or another reaction altogether, may exist. Any barrier between the gas and the path's start wasn't searched for in DFT. Beside those counts, a second search from 39 new starts, with another learned potential, offered DFT no further path. The lowest product was also sought by a second search, from new starts.", "clusters": "A value “on a cluster” is the slab's in HSE06-D3(BJ), plus the named method's less HSE06-D3(BJ)'s on CH7F3O2Si2, which is cut from each structure around the reacting atoms, with H on its 4 cut bonds. A gas is its own cluster. Those runs are PySCF's, all-electron and scalar-relativistic (X2C), with density fitting and no counterpoise correction. The functionals are in x2c-TZVPPall with added diffuse functions, and the VV10 and rVV10 terms are evaluated on densities that were converged without them. CCSD(T) is on restricted Hartree–Fock orbitals in x2c-TZVPPall, with a frozen core, and without the empty natural orbitals that MP2 and HSE06 hardly fill. MP2 adds those orbitals and the step to x2c-QZVPPall with diffuse functions, without extrapolating. Whatever the cluster leaves out, such as most of a molecule's binding by dispersion, stays the hybrid's. As a test of the cut, the change from r²SCAN+rVV10 to HSE06-D3(BJ) in the barrier differs by 0.03 eV between cluster and slab, or 1% of that value. In six steps of deposition, ωB97M-V's values on a cluster lay a mean 0.07 eV (6%) from its values on the whole slab in our DFT code, mostly binding more, and 0.19 eV (25%) for one adsorption.", "zero_point_terms": "They are harmonic, from the vibrations of 11 atoms at and around the reacting bonds, with all the others held. DFT's are from central differences of 0.03 Å, which soften the turning of an X–H, so that a free H₂'s or HF's reads up to about 200i cm⁻¹. "}, "known_errors": ["Where 17 saddles from the same search were set against experiments, mostly for small molecules on silicon and metals, r²SCAN+rVV10's energy from the gas was off by 0.38 eV on average (70% of their mean size), and too low in 16. Against seven measured activation energies of eliminations from silanes, halodisilanes and germanes in the gas, r²SCAN+rVV10 with zero-point terms was off by 0.18 eV on average (8%), and missed our mark on the changes between like reactions (0.28 eV off, or about 100% of their mean size). On those molecules ωB97M-V (7%) and CCSD(T) (5%) met our marks. The highest step of one atom's removal didn't predict the measured activation energies of eight whole etches of Si and SiO₂, and missed our mark. Three of those, all by halogens or their atoms, had a stage for which no path to a stable product was found, and the other five were off by 0.8 eV on average (about 80%). These checks, and any counts of repeated searches, are from calculations in our DFT code, another code. The quickest 26 of 28 steps that were searched afresh in both codes had the same sort of outcome, though in one a search found only a part of the path. Their r²SCAN+rVV10 barriers and other energies differed by a mean 0.018 eV (under 2%), and by at most 0.05 eV but for two reaction energies (0.13 and 0.28 eV), whose searches probably found different products. The other 2 weren't compared.", "In a random 44 steps with a whole barrier, a harder search from another seed moved that by a mean 0.04 eV (3%), and lowered no highest saddle by over 0.05 eV, but in two it found only a barrier 0.3 or 0.5 eV (5 or 48%) higher. Of eight with a partial or stray path, it lowered one by 1.05 eV (75% of those barriers' mean). Of 11 with no barrier, it gave a saddle in one. ", "Energies are electronic ones, extrapolated to no smearing, with no zero-point, thermal or entropy terms and no spin–orbit coupling. They hold for this slab and coverage, and the slab's size wasn't varied for this case."], "reacting_bonds": {"mechanism_searched": "The reacting Si atom gains F, and the O atom from which it parts gains CH₃.", "site_and_mechanism": "directly", "bonds_to_form": ["Si85–F150", "O78–C146"], "bonds_to_break": ["F150–C146", "Si85–O78"]}, "outcome": "Two saddles were found on the path.", "values": [{"quantity": "barrier", "definition": "The energy of saddle 1 less that of the adsorbed complex. It's the path's largest rise from a minimum to a later saddle. The path itself starts 0.08 eV above the latter, and no barrier between those two was calculated.", "eV": {"r²SCAN+rVV10": 3.14, "CCSD(T) on a cluster": 3.55, "HSE06-D3(BJ)": 3.52, "rev-vdW-DF2": 3.13, "RPBE": 3.85, "ωB97M-V on a cluster": 3.4}, "agreement": "The slab's 3 methods with dispersion span 0.39 eV, or 12% of r²SCAN+rVV10's value.", "zero_point_term_to_add_eV": {"r²SCAN+rVV10": -0.05}}, {"quantity": "saddle's energy from the gas", "definition": "The energy of saddle 1 less that of the reactants apart. It's negative where the saddle lies below the gas's level.", "eV": {"r²SCAN+rVV10": 2.7, "CCSD(T) on a cluster": 3.14, "HSE06-D3(BJ)": 3.12, "rev-vdW-DF2": 2.73, "RPBE": 3.76, "ωB97M-V on a cluster": 2.99}, "agreement": "The slab's 3 methods with dispersion agree on the sign, and span 0.42 eV, or 16% of r²SCAN+rVV10's value. RPBE, without dispersion, has the same sign as r²SCAN+rVV10.", "zero_point_term_to_add_eV": {"r²SCAN+rVV10": -0.01}}, {"quantity": "reverse barrier", "definition": "The energy of saddle 1 less that of intermediate 1. It's the largest such rise on the way back from the path's end. Each method takes its own largest such value, among the sound states that it calculated, so in RPBE it's from the path's end to saddle 1.", "eV": {"r²SCAN+rVV10": 1.41, "CCSD(T) on a cluster": 1.62, "HSE06-D3(BJ)": 1.54, "rev-vdW-DF2": 1.26, "RPBE": 1.12, "ωB97M-V on a cluster": 1.5}, "agreement": "The slab's 3 methods with dispersion span 0.28 eV, or 20% of r²SCAN+rVV10's value.", "zero_point_term_to_add_eV": {"r²SCAN+rVV10": -0.11}}, {"quantity": "adsorption energy", "definition": "The energy of the adsorbed complex less that of the reactants apart. It's negative where the gas binds, before it reacts. Only places near the reacting sites were searched.", "eV": {"r²SCAN+rVV10": -0.44, "CCSD(T) on a cluster": -0.41, "HSE06-D3(BJ)": -0.4, "rev-vdW-DF2": -0.41, "RPBE": -0.09, "ωB97M-V on a cluster": -0.4}, "agreement": "The slab's 3 methods with dispersion agree on the sign, and span 0.04 eV, or 9% of r²SCAN+rVV10's value. RPBE, without dispersion, has the same sign as r²SCAN+rVV10.", "zero_point_term_to_add_eV": {"r²SCAN+rVV10": 0.03}}, {"quantity": "reaction energy", "definition": "The energy of the path's end less that of the reactants apart. It's negative where the step releases energy. The product is the minimum in which this path ends, and may not be the lowest.", "eV": {"r²SCAN+rVV10": 1.34, "CCSD(T) on a cluster": 1.54, "HSE06-D3(BJ)": 1.59, "rev-vdW-DF2": 1.56, "RPBE": 2.64, "ωB97M-V on a cluster": 1.55}, "agreement": "The slab's 3 methods with dispersion agree on the sign, and span 0.25 eV, or 19% of r²SCAN+rVV10's value. RPBE, without dispersion, has the same sign as r²SCAN+rVV10.", "zero_point_term_to_add_eV": {"r²SCAN+rVV10": 0.09}}, {"quantity": "reaction energy to the lowest product found", "definition": "The same equation's energy, to the lowest product of a separate search over sites and conformers, which a learned potential proposed and DFT relaxed. No path to that product was calculated. This case's series take this value. Its route or site: directly. In it O77 is bonded to C146 and Si70; Si85 is bonded to F145, F144, F150 and O78; C146 is bonded to H147, H149, H148 and O77; F150 is bonded to Si85.", "eV": {"r²SCAN+rVV10": 0.46, "HSE06-D3(BJ)": 0.65, "rev-vdW-DF2": 0.64, "RPBE": 1.44}, "agreement": "The slab's 3 methods with dispersion agree on the sign, and span 0.19 eV, or 41% of r²SCAN+rVV10's value. RPBE, without dispersion, has the same sign as r²SCAN+rVV10."}], "rate_constants": {"about": "log₁₀ of rates in s⁻¹ over one saddle at one site, by harmonic transition-state theory. Each takes its method's energies, and r²SCAN+rVV10's quantum vibrations of the atoms that the zero-point terms cover, with those under 50 cm⁻¹ raised to that. The spread is that of the methods with dispersion. It isn't the whole error, since tunnelling, other paths, anharmonic motion and the other atoms' entropy are left out. None is given where a barrier is too low for the theory, or from a molecule that the method binds by under 3kT. They haven't been checked against measurements, and aren't rates of growth or etching.", "tables": [{"of": "From the gas over saddle 1. It's for a free site and an ideal gas at 1 Torr, and holds while adsorbed molecules mostly desorb again. None is given where they would mostly fill the site.", "rates": [{"celsius": 25, "log10_per_second": {"r²SCAN+rVV10": -44.5, "CCSD(T) on a cluster": -52.1, "HSE06-D3(BJ)": -51.6, "rev-vdW-DF2": -45.0, "RPBE": -62.5, "ωB97M-V on a cluster": -49.5}, "spread_in_decades": 7.6}, {"celsius": 250, "log10_per_second": {"r²SCAN+rVV10": -24.9, "CCSD(T) on a cluster": -29.2, "HSE06-D3(BJ)": -28.9, "rev-vdW-DF2": -25.2, "RPBE": -35.1, "ωB97M-V on a cluster": -27.7}, "spread_in_decades": 4.3}, {"celsius": 600, "log10_per_second": {"r²SCAN+rVV10": -14.2, "CCSD(T) on a cluster": -16.8, "HSE06-D3(BJ)": -16.6, "rev-vdW-DF2": -14.4, "RPBE": -20.3, "ωB97M-V on a cluster": -15.9}, "spread_in_decades": 2.6}]}, {"of": "From the adsorbed complex over saddle 1. The molecule can desorb instead, so this doesn't rank gases by how readily they react.", "rates": [{"celsius": 25, "log10_per_second": {"r²SCAN+rVV10": -41.6, "CCSD(T) on a cluster": -48.6, "HSE06-D3(BJ)": -48.1, "rev-vdW-DF2": -41.6, "RPBE": null, "ωB97M-V on a cluster": -46.0}, "spread_in_decades": 7.0}, {"celsius": 250, "log10_per_second": {"r²SCAN+rVV10": -19.3, "CCSD(T) on a cluster": -23.3, "HSE06-D3(BJ)": -23.0, "rev-vdW-DF2": -19.3, "RPBE": null, "ωB97M-V on a cluster": -21.8}, "spread_in_decades": 4.0}, {"celsius": 600, "log10_per_second": {"r²SCAN+rVV10": -7.3, "CCSD(T) on a cluster": -9.7, "HSE06-D3(BJ)": -9.6, "rev-vdW-DF2": -7.3, "RPBE": null, "ωB97M-V on a cluster": -8.8}, "spread_in_decades": 2.4}]}, {"of": "Backwards from intermediate 1 over saddle 1.", "rates": [{"celsius": 25, "log10_per_second": {"r²SCAN+rVV10": -9.3, "CCSD(T) on a cluster": -12.8, "HSE06-D3(BJ)": -11.5, "rev-vdW-DF2": -6.9, "RPBE": -4.0, "ωB97M-V on a cluster": -10.8}, "spread_in_decades": 5.9}, {"celsius": 250, "log10_per_second": {"r²SCAN+rVV10": 0.4, "CCSD(T) on a cluster": -1.6, "HSE06-D3(BJ)": -0.9, "rev-vdW-DF2": 1.7, "RPBE": 3.4, "ωB97M-V on a cluster": -0.5}, "spread_in_decades": 3.3}, {"celsius": 600, "log10_per_second": {"r²SCAN+rVV10": 5.6, "CCSD(T) on a cluster": 4.4, "HSE06-D3(BJ)": 4.8, "rev-vdW-DF2": 6.4, "RPBE": 7.4, "ωB97M-V on a cluster": 5.1}, "spread_in_decades": 2.0}]}]}, "states": {"about": "All of these are r²SCAN+rVV10's, unless a key names another method. An atom's number is its place in the cell, and a bonded neighbour is any atom within about 1.3 times the sum of the covalent radii, which at a saddle can be a mere contact. Energies count from the surface before the step, with any arriving gas far away. An imaginary wavenumber is from DFT's curvature along a direction that the optimiser's model gave, so its size is roughly a lower limit. Stiff vibrations are the harmonic ones above 1300 cm⁻¹, of the atoms around the reacting bonds alone. A slab's gap and edges are those of the whole thin slab at its k-points, surface states and underside included, so they aren't the material's own. Where a molecule has no bound empty level, its LUMO is a state of its box. The dipole is the whole cell's, and is positive where its positive end is on top. Bader's charges are from VASP's smooth valence density, in basins that critic2 found, and in tests lay up to 0.23 e from those of our DFT code (about 6% of Si's, and 10% of H's). ", "in_order": [{"state": "the surface before the step", "is": "a minimum", "lengths_Å": {"Si85–O78": 1.6}, "bonded_neighbours_Å": {"O78": "Si85 1.60, Si66 1.63", "Si85": "F145 1.58, F144 1.58, O77 1.60, O78 1.60"}, "bader_charges_e": {"O78": -1.63, "Si85": 3.27}, "gap_eV": {"r²SCAN+rVV10": 6.22, "HSE06-D3(BJ)": 7.41}, "band_edges_from_the_vacuum_eV": {"r²SCAN+rVV10": {"highest_filled": -8.17, "lowest_empty": -1.95}, "HSE06-D3(BJ)": {"highest_filled": -9.11, "lowest_empty": -1.7}}, "dipole_e_Å": -0.09, "angles_deg": {"Si85–O78–Si66": 138}}, {"state": "the arriving gas", "is": "a molecule of CH₃F", "lengths_Å": {"F150–C146": 1.39}, "stiff_vibrations_per_cm": [1467, 1481, 1483, 3018, 3108, 3110], "bonded_neighbours_Å": {"C146": "H149 1.09, H147 1.09, H148 1.09, F150 1.39", "F150": "C146 1.39"}, "bader_charges_e": {"C146": 0.56, "F150": -0.67}, "homo_lumo_gap_eV": {"r²SCAN+rVV10": 8.3, "HSE06-D3(BJ)": 9.04}}, {"state": "the adsorbed complex", "is": "a minimum off the path, the lowest that was found with the gas whole, which may lie at another site", "energy_eV": -0.44, "lengths_Å": {"F150–C146": 1.42, "F150–H127": 1.72, "F150–O121": 2.69}, "stiff_vibrations_per_cm": [1459, 1478, 1479, 3041, 3138, 3177], "bonded_neighbours_Å": {"O121": "H127 0.97, Si87 1.63", "H127": "O121 0.97", "C146": "H149 1.09, H147 1.09, H148 1.09, F150 1.42", "F150": "C146 1.42"}, "bader_charges_e": {"O121": -1.5, "H127": 0.71, "C146": 0.47, "F150": -0.67, "sum over the atoms from the gas": 0.02}, "gap_eV": {"r²SCAN+rVV10": 6.27, "HSE06-D3(BJ)": 7.46}, "dipole_e_Å": 0.06}, {"state": "the path's start", "is": "a minimum", "energy_eV": -0.36, "lengths_Å": {"Si85–F150": 3.1, "O78–C146": 3.79, "F150–C146": 1.41, "Si85–O78": 1.6}}, {"state": "saddle 1", "is": "a saddle", "energy_eV": 2.7, "lengths_Å": {"Si85–F150": 1.77, "O78–C146": 2.22, "F150–C146": 2.22, "Si85–O78": 1.7}, "angles_deg": {"C146–F150–Si85": 91, "O78–Si85–F150": 83, "F150–C146–O78": 62, "Si85–O78–C146": 93}, "imaginary_wavenumber_per_cm": 402, "stiff_vibrations_per_cm": [1379, 1437, 3127, 3310, 3343], "bonded_neighbours_Å": {"O78": "Si66 1.65, Si85 1.70", "Si85": "F144 1.60, F145 1.61, F150 1.77, O77 1.69, O78 1.70", "C146": "H147 1.08, H148 1.08, H149 1.08", "F150": "Si85 1.77"}, "bader_charges_e": {"O78": -1.51, "Si85": 3.29, "C146": -0.02, "F150": -0.79, "sum over the atoms from the gas": -0.13}, "gap_eV": {"r²SCAN+rVV10": 2.47, "HSE06-D3(BJ)": 3.8}, "dipole_e_Å": 0.07}, {"state": "intermediate 1", "is": "a minimum", "energy_eV": 1.29, "lengths_Å": {"Si85–F150": 1.62, "O78–C146": 1.47, "F150–C146": 2.74, "Si85–O78": 2.04}, "stiff_vibrations_per_cm": [1454, 1491, 1511, 3135, 3220, 3264], "bonded_neighbours_Å": {"O78": "C146 1.47, Si66 1.70, Si85 2.04", "Si85": "F144 1.58, F145 1.62, F150 1.62, O77 1.64, O78 2.04", "C146": "H147 1.08, H149 1.08, H148 1.08, O78 1.47", "F150": "Si85 1.62"}, "bader_charges_e": {"O78": -1.41, "Si85": 3.28, "C146": 0.36, "F150": -0.85, "sum over the atoms from the gas": -0.24}, "gap_eV": {"r²SCAN+rVV10": 6.14, "HSE06-D3(BJ)": 7.34}, "dipole_e_Å": -0.13}, {"state": "saddle 2", "is": "a saddle", "energy_eV": 1.36, "lengths_Å": {"Si85–F150": 1.58, "O78–C146": 1.43, "F150–C146": 2.75, "Si85–O78": 2.84}, "angles_deg": {"C146–F150–Si85": 91, "O78–Si85–F150": 60, "F150–C146–O78": 63, "Si85–O78–C146": 91}, "stiff_vibrations_per_cm": [1483, 1494, 1509, 3061, 3134, 3191], "bonded_neighbours_Å": {"O78": "C146 1.43, Si66 1.62", "Si85": "F144 1.57, F145 1.57, F150 1.58, O77 1.61", "C146": "H147 1.08, H149 1.09, H148 1.09, O78 1.43", "F150": "Si85 1.58"}, "bader_charges_e": {"O78": -1.4, "Si85": 3.28, "C146": 0.52, "F150": -0.84, "sum over the atoms from the gas": -0.24}, "gap_eV": {"r²SCAN+rVV10": 6.09, "HSE06-D3(BJ)": 7.23}, "dipole_e_Å": -0.13}, {"state": "the path's end", "is": "a minimum", "energy_eV": 1.34, "lengths_Å": {"Si85–F150": 1.58, "O78–C146": 1.43, "F150–C146": 2.67, "Si85–O78": 3.06}, "stiff_vibrations_per_cm": [1476, 1493, 1508, 3031, 3099, 3169], "bonded_neighbours_Å": {"O78": "C146 1.43, Si66 1.62", "Si85": "F144 1.56, F145 1.57, F150 1.58, O77 1.61", "C146": "H147 1.09, H148 1.09, H149 1.09, O78 1.43", "F150": "Si85 1.58"}, "bader_charges_e": {"O78": -1.4, "Si85": 3.27, "C146": 0.48, "F150": -0.84, "sum over the atoms from the gas": -0.24}, "gap_eV": {"r²SCAN+rVV10": 6.07, "HSE06-D3(BJ)": 7.21}, "dipole_e_Å": -0.19}]}, "structures": {"about": "Positions in Å of the reacting groups and the atoms that hold them, with the vacuum along +z. The minima and saddles are r²SCAN+rVV10's. The slab is periodic in its plane, so two bonded atoms may be printed a cell apart.", "the path's start": "Si66 4.18 0.98 12.47; O77 1.44 -0.97 13.03; O78 3.78 0.03 13.73; Si85 2.49 -0.78 14.23; F144 1.80 0.04 15.40; F145 2.94 -2.16 14.81; C146 4.42 0.46 17.44; H147 3.94 1.23 16.84; H148 5.50 0.62 17.48; H149 3.99 0.42 18.44; F150 4.18 -0.78 16.82", "saddle 1": "Si66 4.12 0.94 12.55; O77 1.56 -0.93 13.00; O78 3.67 0.07 13.89; Si85 2.53 -1.08 14.38; F144 1.50 -0.42 15.41; F145 2.64 -2.68 14.24; C146 3.91 0.90 15.94; H147 3.59 1.74 15.35; H148 4.96 0.67 16.08; H149 3.20 0.52 16.66; F150 3.67 -1.30 15.72", "saddle 2": "Si66 4.20 1.08 12.53; O77 1.62 -1.28 13.22; O78 3.83 0.27 13.88; Si85 2.22 -1.97 14.54; F144 1.52 -1.45 15.83; F145 1.99 -3.52 14.39; C146 3.75 0.75 15.23; H147 3.84 1.83 15.29; H148 4.53 0.29 15.83; H149 2.78 0.49 15.65; F150 3.76 -1.98 14.87", "the path's end": "Si66 4.22 1.07 12.48; O77 1.57 -1.28 13.31; O78 4.00 0.17 13.80; Si85 2.09 -2.08 14.62; F144 1.27 -1.72 15.91; F145 2.00 -3.61 14.29; C146 3.59 0.71 15.06; H147 3.64 1.79 15.09; H148 4.22 0.30 15.85; H149 2.55 0.44 15.26; F150 3.60 -1.97 15.05"}, "run_times": ["search for the lowest product with the learned potential PET-MAD and D3(BJ) (150 atoms): 905 s on 16 vCPUs (AMD EPYC).", "search for the step's paths with the learned potential PET-MAD and D3(BJ) (150 atoms): 11,781 s on 16 vCPUs (AMD EPYC).", "starts for a second search with the learned potential PET-MAD and D3(BJ) (150 atoms): 746 s on 8 vCPUs (AMD EPYC).", "searches for saddles and their ends with a learned potential, and not DFT (150 atoms): 151 s on one shared H100.", "first guesses at the step's saddles with the learned potential PET-MAD and D3(BJ) (150 atoms): 911 s on 16 vCPUs (AMD EPYC).", "relaxations with a learned potential, and not DFT (150 atoms): 36 s on one shared H100.", "checks of the proposed structures with the learned potential PET-MAD and D3(BJ) (150 atoms): 20 s on 8 vCPUs (Intel Xeon).", "single points of a molecule or a capped cluster in HSE06-D3(BJ), ωB97M-V, r²SCAN+rVV10, in a triple-zeta basis, in PySCF, 7 runs (5 to 15 atoms): 17 to 130 s each on 8 vCPUs (AMD EPYC).", "CCSD(T) of a molecule or a capped cluster in a triple-zeta basis, with MP2 in a quadruple-zeta one, in PySCF, 2 runs (5 to 10 atoms): 13 to 108 s each on 8 vCPUs (AMD EPYC).", "CCSD(T) of a molecule or a capped cluster in a triple-zeta basis, with MP2 in a quadruple-zeta one, in PySCF, 5 runs (15 atoms): 246 to 407 s each on 16 vCPUs (AMD EPYC, Intel Xeon)."]}